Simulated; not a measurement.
{"formula": "Sr2GaAl2", "space_group": "C2/m", "property": "orbital make-up of the electronic states", "method": {"name": "r²SCAN, with Löwdin's projections of the states", "program": "our DFT code", "known_error": "In our tests on 61 crystals, our DFT code and VASP agreed within 0.05 eV on a centre and 1 point on a share nine times in ten, but another choice of orbitals often changes a share by 10 to 60% of itself, and typically moves a centre by 0.1 eV, or by 0.3 for an early metal's d and 0.7 for a metal's p."}, "notes": ["Our DFT code projects the states on free atoms' orbitals, made orthogonal by Löwdin's method, and our own script averages over energy, so counts and shares are approximate.", "A shell's centre is the mean energy of the middle 80% of its filled states, over all its element's atoms, and its marks are the means around their 10% and 90% points. Its count includes its share of the bonds, so a formally empty shell has one too.", "Energies are from the Fermi level, and states are counted down to −17 eV. A shell may have gaps between its marks, so its centre is a mean and needn't be a level. Weight in a distant band can pull a mark far out, and the centre too.", "Densities of states are of both spins, and are converged to about 5%, except beside narrow peaks and in dips. Those at the Fermi level are averaged over about 0.1 eV, so beside a steep edge they take in its tail.", "The rest of the states lies in shells that aren't named, such as most elements' outer s, or in no orbital, as between the atoms. Most metals' empty p shells aren't projected on, so their neighbours' counts and shares take in part of that weight.", "The empty d shell of Sr is projected on for the shares, and not for the counts.", "The d shell of Sr is wide enough to take in part of the neighbours' states, so its weight at the Fermi level can be too high."], "structure": {"cell": {"a": 12.311, "b": 4.392, "c": 11.767, "beta": 113.58}, "sites": [["Sr", "4i", 0.1101, 0, 0.3953], ["Sr", "4i", 0.289, 0, 0.858], ["Ga", "4i", 0.4419, 0, 0.1873], ["Al", "4i", 0.033, 0, 0.9086], ["Al", "4i", 0.3959, 0, 0.3855]], "relaxed_in": "r²SCAN", "starting_structure": "a calculated one from the Alexandria database"}, "values": {"filled_shells": {"Ga 4s": {"electrons_per_atom": 1.2, "centre_eV": -6.47, "lower_mark_eV": -7.8, "upper_mark_eV": -3.0}, "Ga 4p": {"electrons_per_atom": 2.8, "centre_eV": -1.92, "lower_mark_eV": -5.1, "upper_mark_eV": -0.4}, "Al 3p": {"electrons_per_atom": 2.6, "centre_eV": -1.67, "lower_mark_eV": -5.3, "upper_mark_eV": -0.3}}, "states_at_the_fermi_level_per_eV_per_atom": 0.49, "mean_states_per_eV_per_atom_in_ranges_from_the_fermi_level": {"−1.5 to 0 eV": 0.68, "−0.3 to 0 eV": 0.49, "0 to 0.3 eV": 0.48, "0 to 1.5 eV": 0.5}, "shares_at_the_fermi_level_percent": {"Al 3p": 39, "Sr 4d": 38, "Ga 4p": 16, "the rest": 6}, "states_at_the_fermi_level_per_eV_per_atom_of_its_element": {"Sr 4d": 0.46, "Ga 4s": 0.006, "Ga 4p": 0.39, "Al 3p": 0.48}}, "ground_state": {"method": "r²SCAN", "program": "our DFT code", "energy_above_hull_meV_per_atom": 49, "magnetic_order": "none"}, "notes_on_the_results": {"notes": ["Within 1.5 eV of the Fermi level the density of states, per eV and atom and averaged over about 0.1 eV, is highest (0.86) at −0.50 eV. It stays above half of that from −1.78 to +0.23 eV, which reaches beyond those 1.5 eV. Within 1.5 eV of the Fermi level it is lowest (0.32) at +0.50 eV."]}, "run_times": {"this_property": ["Our DFT code, r²SCAN single point with density of states, 2 runs (10 atoms, 9×9×9 k-mesh, 16×16×16 k-mesh for the density of states): 69 to 72 s each on 16 vCPUs (AMD EPYC).", "Of these, the runs added for the analysis of the shells (methods run: r²SCAN) used 19 vCPU-minutes.", "Of these, the runs added for the analysis of the Fermi level (methods run: r²SCAN) used 18 vCPU-minutes.", "A calculation may also rest on runs that weren't added for it."]}}